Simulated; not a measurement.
{"formula": "LiCl·H2O", "space_group": "Cmcm", "property": "point defect", "of": {"defect": "Se on Cl's site"}, "method": {"name": "r²SCAN supercell at one k-point, searched from several starting structures in PBEsol, corrected for its size, and set against HSE06's band edges", "program": "VASP 6.6.1, with our DFT code for the band edges and the permittivity, and pydefect 0.10.1 for the correction", "known_error": "Twenty-four acceptors' levels were 0.26 eV from measured ones on average, and mostly too deep; formation energies were 0.5 eV off for Schottky and Frenkel pairs, nearly all in halides, and a like calculation of neutral oxygen vacancies was 0.8 eV off."}, "notes": ["Charges from +3 to −1 were calculated, in a supercell of 80 atoms whose images lie 10.7 Å apart. There, at one mean-value k-point, away from Γ, VASP relaxed 17 defect structures with PBEsol, and then, with r²SCAN, the best at each charge that the defect held. A relaxation stops, often at its first step in the second functional, once it is predicted to gain under 4 meV more in the first or 8 meV in the second, and that gain is counted. One that runs out of steps may have up to 50 meV left. The size correction (after Kumagai and Oba) uses a static permittivity of 8.6 to 9.5 by axis.", "Only the nearest neighbours are listed, so longer bonds may be left out.", "The remaining notes are on the crystal's structure and ground state.", "The gap in r²SCAN is typically 20 to 30% too narrow, by our tests."], "caution": "Some of these results are doubtful; see the notes after them.", "structure": {"cell": {"a": 7.592, "b": 7.681, "c": 7.591}, "sites": [["Li", "4a", 0, 0, 0], ["Li", "4c", 0, 0.3197, 0.25], ["O", "8f", 0, 0.2652, 0.507], ["H", "16h", 0.1004, 0.3147, 0.5705], ["Cl", "8g", 0.2389, 0.0248, 0.25]], "relaxed_in": "r²SCAN", "starting_structure": "a measured one from the Crystallography Open Database"}, "values": {"stable_charges": null, "transition_levels": null, "formation_energy_with_fermi_level_at_valence_band_top_eV": null, "formation_energy_with_fermi_level_in_mid_gap_eV": null}, "ground_state": {"method": "r²SCAN", "program": "our DFT code", "energy_above_hull_meV_per_atom": 0, "magnetic_order": "none"}, "notes_on_the_results": {"notes": ["The band edges are HSE06's, by our DFT code, 6.9 eV apart. Aligned by the mean electrostatic potential, HSE06's valence-band top lies 0.59 eV below r²SCAN's, and its conduction-band bottom 0.20 eV above r²SCAN's, whose gap is 6.15 eV with the supercell's settings. Unless it is said below, a deep level stays put while those edges move, so its depth changes by that edge's shift.", "The defect's levels aren't settled, since at a charge of +3 the whole cell rearranged. Started from the same rearrangement, the perfect supercell gains nothing that matters in PBEsol, so the rearrangement is the defect's own, and reaches too far for this cell.", "The study goes on without counting those runs of the defect, so none of the numbers below is settled. As the Fermi level rises through the gap, the defect's charge goes from +2 to +1, then 0, then −1. (+2/+1) lies 1.06 eV above the valence-band top and 5.88 eV below the conduction-band bottom. (+1/0) lies 2.08 eV above the valence-band top and 4.86 eV below the conduction-band bottom. (0/−1) lies 3.00 eV above the valence-band top and 3.94 eV below the conduction-band bottom. A missing state could only deepen the acceptor level.", "At a charge of −1, it has 2 H at 2.12 Å and 4 Li at 2.53 to 2.61 Å, where Cl had 2 H at 2.21 Å and 4 Li at 2.53 to 2.90 Å. At a charge of 0, with one unpaired electron and 83% of the atoms' spin on one Se, it has 2 H at 2.24 Å and 4 Li at 2.69 to 2.94 Å, where Cl had 2 H at 2.21 Å and 4 Li at 2.53 to 2.90 Å. At a charge of +1, it has 1 Cl at 2.26 Å, 2 H at 2.43 Å and 2 Li at 2.80 Å, where Cl had 2 H at 2.21 Å and 4 Li at 2.53 to 2.90 Å (of which 2 Li are now 2.86 to 3.33 Å away), and lies 0.4 Å off the site, and one Cl atom has moved 1.2 Å towards the defect's site. At a charge of +2, with one unpaired electron and 66% of the atoms' spin on one Se, it has 1 Cl at 2.18 Å, where Cl had 2 H at 2.21 Å and 4 Li at 2.53 to 2.90 Å (of which 4 Li are now 2.74 to 3.71 Å away and 2 H are now 2.82 to 2.92 Å away), and lies 0.8 Å off the site, and one Cl atom has moved 0.9 Å towards the defect's site.", "Formation energy, not settled: 1.15 eV with the Fermi level in mid-gap (−1.52 eV at the valence-band top and −2.32 eV at the conduction-band bottom), under the conditions of growth that favour the defect most, with chemical potentials, counted from the elements at 0 K, of 0.00 eV for Se and −1.71 eV for Cl, in equilibrium with H₂ gas at 1000 K and 1 bar, elemental Se, solid LiOH·H₂O from the Materials Project and solid Li₄(OH)₃Cl from the Materials Project. Where the energy is below zero, the defect would form until it had moved the Fermi level.", "At a charge of 0 the defect can capture an electron from the conduction-band bottom, which frees 3.94 eV. Its luminescence isn't settled, since its levels aren't, so these numbers are only for information. The atoms then move, by 2.7 amu^½ Å in mass-weighted distance, and give 1.24 eV to phonons, so the emission peaks at 2.70 eV. Of that relaxation, 0.58 eV is the correction for the cell's size, mostly for the ions' polarisation beyond it. The motion and its forces are only those within the cell. By the forces that set off that motion, the phonons' mean energy is 116 meV, and so the Huang–Rhys factor is 11. That makes the band 0.89 eV wide at half its height in the cold, and 0.90 eV at 300 K. The two states' parabolas cross 1.5 eV up, which is the classical barrier to capture without light. Any error in HSE06's gap passes into these energies.", "At a charge of +3 at least one starting structure didn't settle, or rearranged the whole cell, and is left out.", "These further numbers aren't settled. Another state at a charge of +3 isn't counted, since the whole cell rearranged. If it is counted, then by r²SCAN's own states, at +3, +2, +1, 0 and −1, (+3/+2) lies 0.95 eV above the valence-band top."]}, "run_times": {"this_property": ["Our DFT code, r²SCAN single point (20 atoms, 36 k-points): 7 s on 4 vCPUs (AMD EPYC).", "Our DFT code, HSE06 single point with band energies (20 atoms, 32 k-points, bands at 1 k-point): 22 s on 16 vCPUs (AMD EPYC).", "Our DFT code, r²SCAN single point with band energies (20 atoms, 108 k-points, bands at 4 k-points): 10 s on 4 vCPUs (AMD EPYC).", "Our DFT code, r²SCAN DFPT Γ-point phonons, permittivity and Born charges with their ground state (20 atoms, 36 k-points, further k-points of its own for the field's response): 22 s on 16 vCPUs (AMD EPYC).", "pydefect, finite-size charge corrections, 21 runs: 2 to 3 s each on 4 vCPUs, summing to 53 s.", "Its runs, timed or not, include those on the perfect crystal, and any on an element, but not those behind its hull of competing phases."]}}